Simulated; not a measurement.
{"formula": "La3Ir2Si2", "space_group": "Cmcm", "property": "optical response and colour of a metal", "method": {"name": "r²SCAN", "program": "dft", "known_error": "In our tests on 21 metals, its reflectance near 633 nm missed the measured one by 4 percentage points in the median, but by 19 to 28 in copper, TiN and AuAl₂, and in an earlier test by 38 in VN."}, "notes": ["The spectrum is that of independent particles, without local fields or spin–orbit coupling. The free electrons' damping isn't calculated, but taken as 0.1 eV. The transitions between bands are smeared by 0.1 eV, and their lifetimes, which would smooth peaks and dips, are left out.", "A reflectance is a flat surface's at normal incidence, and the colour is that of its mirror reflection in daylight. They and ε are means over polarisations. The film is free-standing and has that mean ε, and the sunlight is AM1.5G. The sphere is far smaller than the wavelength, and a value for a range is a mean over photon energy.", "r²SCAN misplaces the f levels of La, so the transitions from or to them are unreliable.", "The lowest plasmon is taken as the first energy at which ε₁ rises through zero with an ε₂ under 2, or under 5 if that zero is sharp. The strongest peak of energy loss can lie far higher. Over 8 eV ε₁ often grazes zero, so the plasmon can be many eV wide, and another zero could have counted. Its energy hasn't been tested against measurement."], "values": {"unscreened_plasma_energy_of_free_electrons_eV": 2.25, "least_unscreened_plasma_energy_over_polarisations_eV": 1.74, "polarisation_of_plasmon_and_onset": "along a", "lowest_plasmon_eV": 14.43, "interband_onset_eV": null, "reflectance_percent": {"450 nm": 46, "550 nm": 45, "633 nm": 46, "650 nm": 46}, "permittivity_at_633_nm": {"ε1": 3.9, "ε2": 16}, "interband_ε2": {"0.5 eV": 59, "0.75 eV": 46, "1 eV": 39, "1.25 eV": 28, "1.5 eV": 21, "2 eV": 16, "3 eV": 15, "5 eV": 8.6}, "colour_CIELAB": {"L*": 73, "a*": 2, "b*": -1, "C*": 2}, "sunlight_absorbed_by_an_opaque_piece_percent": 47, "daylight_through_a_10_nm_film_percent": 30, "width_of_hyperbolic_range_eV": 0.0, "absorption_of_a_small_sphere_in_water_um2_per_um3": {"400 to 700 nm": 14, "700 to 1350 nm": 6.2}, "mean_interband_ε2_from_800_to_2500_nm": 38}, "structure": {"cell": {"a": 4.192, "b": 11.025, "c": 13.549}, "sites": [["La", "4c", 0, 0.0247, 0.25], ["La", "8f", 0, 0.2656, 0.6046], ["Ir", "4a", 0, 0, 0], ["Ir", "4c", 0, 0.3258, 0.25], ["Si", "8f", 0, 0.4445, 0.0858]], "relaxed_in": "r²SCAN", "starting_structure": "a guess, made by putting other elements into another crystal's structure, and relaxing or resizing it with learned potentials"}, "ground_state": {"method": "r²SCAN", "program": "dft", "energy_above_hull_meV_per_atom": 26, "magnetic_order": "none"}, "notes_on_the_results": {"notes": ["The free electrons' plasma energy is 2.25 eV (2.5 along a, 1.7 along b and 2.4 along c). The plasmon is given for light polarised along a, where the crystal conducts best. That polarisation's ε₁ first rises through zero at 0.49 eV, but with an ε₂ of 63 that is too damped to count as a plasmon. The lowest zero that is sharp, or has little loss, is the plasmon at 14.43 eV.", "For light polarised along a, the ε₂ of the transitions between bands is already over 1 at 0.3 eV, the lowest energy that is looked at, so no onset is given. A clear window, in which it stays under 1 just above the plasmon, is looked for only where the plasmon lies under 5 eV.", "At 633 nm, by axis, ε is 6.6 + 14i along a, 1.2 + 20i along b and 3.8 + 14i along c. Depending on the polarisation, it reflects 42% along a, 53% along b and 44% along c, a contrast of 11 points.", "The absorption of a small sphere of it in water has no strong, clear peak between 0.5 and 5 eV, but rises to 53 μm² per μm³ by 5 eV. The sphere's plasmon needs ε₁ near −3.5 and a small ε₂.", "From 4.17 eV to 5.18 eV, ε₁ is negative for one polarisation and positive for another, and that is the widest of several such stretches. But to count as hyperbolic it has to be larger in size than ε₂ in both, and no such range is 0.05 eV wide. Within that stretch it comes nearest at 4.49 eV, where ε is −0.35 + 9.4i along a, 1.2 + 7.3i along b and −1.5 + 8.7i along c."]}, "run_times": {"this_property": ["r²SCAN single point with independent-particle optics (14 atoms, 192 k-points, 258 bands, k·p interpolation between the k-points): 4.5 min on 4 vCPUs (AMD EPYC)."]}}